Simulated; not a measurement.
{"formula": "CsAs3O8", "space_group": "C2/c", "property": "orbital make-up of the electronic states", "method": {"name": "r²SCAN, with Löwdin's projections of the states", "program": "our DFT code", "known_error": "In our tests on 61 crystals, our DFT code and VASP agreed within 0.05 eV on a centre and 1 point on a share nine times in ten, but another choice of orbitals often changes a share by 10 to 60% of itself, and typically moves a centre by 0.1 eV, or by 0.3 for an early metal's d and 0.7 for a metal's p."}, "notes": ["Our DFT code projects the states on free atoms' orbitals, made orthogonal by Löwdin's method, and our own script averages over energy, so counts and shares are approximate.", "A shell's centre is the mean energy of the middle 80% of its filled states, over all its element's atoms, and its marks are the means around their 10% and 90% points. Its count includes its share of the bonds, so a formally empty shell has one too.", "What a shell has below the lowest energy that is counted, as in the 2s bands of N, O and F, is left out, so its count can be short.", "Energies are from the valence-band top, and states are counted down to −12 eV, or −17 for Cs 5p and As 4s. A shell may have gaps between its marks, so its centre is a mean and needn't be a level. Weight in a distant band can pull a mark far out, and the centre too.", "The shares of the highest filled and the lowest empty state are means over any states that are degenerate with them. Those within 0.3 eV can differ, since a flatter band nearby can outweigh that state.", "The rest of the states lies in shells that aren't named, such as most elements' outer s, or in no orbital, as between the atoms. Most metals' empty p shells aren't projected on, so their neighbours' counts and shares take in part of that weight.", "The empty d shell of Cs isn't projected on, so the other atoms' shares take in part of that weight.", "These states are calculated without spin–orbit coupling, which would split Cs 5p.", "The remaining notes are on the crystal's structure and ground state.", "The gap in r²SCAN is typically 20 to 30% too narrow, by our tests."], "structure": {"cell": {"a": 8.566, "b": 11.747, "c": 7.625, "beta": 112.7}, "sites": [["Cs", "4e", 0, 0.0763, 0.25], ["As", "4e", 0, 0.4311, 0.25], ["As", "8f", 0.1222, 0.3267, 0.9284], ["O", "8f", 0.1038, 0.3244, 0.68], ["O", "8f", 0.1131, 0.3417, 0.1707], ["O", "8f", 0.1403, 0.4896, 0.9272], ["O", "8f", 0.1504, 0.1734, 0.9702]], "relaxed_in": "r²SCAN", "starting_structure": "a measured one from the Crystallography Open Database"}, "values": {"filled_shells": {"Cs 5p": {"electrons_per_atom": 6.0, "centre_eV": -5.7, "lower_mark_eV": -6.1, "upper_mark_eV": -4.9}, "As 4s": {"electrons_per_atom": 0.6, "centre_eV": -9.56, "lower_mark_eV": -11.4, "upper_mark_eV": -6.2}, "As 4p": {"electrons_per_atom": 1.2, "centre_eV": -5.42, "lower_mark_eV": -8.0, "upper_mark_eV": -2.9}, "O 2p": {"electrons_per_atom": 4.9, "centre_eV": -2.64, "lower_mark_eV": -6.9, "upper_mark_eV": -0.6}}, "shares_within_0.3_eV_of_the_valence_band_top_percent": {"O 2p": 98, "the rest": 1}, "shares_within_0.3_eV_of_the_conduction_band_bottom_percent": {"As 4s": 34, "O 2p": 31, "As 4p": 4, "the rest": 31}, "shares_of_the_highest_filled_state_percent": {"O 2p": 99, "the rest": 1}, "shares_of_the_lowest_empty_state_percent": {"As 4s": 33, "O 2p": 28, "As 4p": 3, "the rest": 36}}, "ground_state": {"method": "r²SCAN", "program": "our DFT code", "energy_above_hull_meV_per_atom": 0, "magnetic_order": "none"}, "notes_on_the_results": {"notes": ["The highest energy at which Cs 5p holds most of the states is −5.50 eV, with no empty range between that and the next filled states."]}, "run_times": {"this_property": ["Our DFT code, r²SCAN single point with density of states (24 atoms, 4×4×4 k-mesh, 648-point k-mesh for the density of states): 58 s on 16 vCPUs (AMD EPYC)."]}}